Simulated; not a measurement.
{"formula": "PtAl2", "space_group": "Fm-3m", "property": "optical response and colour of a metal", "method": {"name": "r²SCAN", "program": "dft", "known_error": "In our tests on 21 metals, its reflectance near 633 nm missed the measured one by 4 percentage points in the median, but by 19 to 28 in copper, TiN and AuAl₂, and in an earlier test by 38 in VN."}, "notes": ["The spectrum is that of independent particles, without local fields or spin–orbit coupling. The free electrons' damping isn't calculated, but taken as 0.1 eV. The transitions between bands are smeared by 0.1 eV, and their lifetimes, which would smooth peaks and dips, are left out.", "A reflectance is a flat surface's at normal incidence, and the colour is that of its mirror reflection in daylight. They and ε are means over polarisations. The film is free-standing and has that mean ε, and the sunlight is AM1.5G. The sphere is far smaller than the wavelength, and a value for a range is a mean over photon energy.", "The lowest plasmon is taken as the first energy at which ε₁ rises through zero with an ε₂ under 2, or under 5 if that zero is sharp. The strongest peak of energy loss can lie far higher. Over 8 eV ε₁ often grazes zero, so the plasmon can be many eV wide, and another zero could have counted. Its energy hasn't been tested against measurement."], "structure": {"cell": {"a": 5.904}, "sites": [["Pt", "4a", 0, 0, 0], ["Al", "8c", 0.25, 0.25, 0.25]], "relaxed_in": "r²SCAN", "starting_structure": "a measured one from the Crystallography Open Database"}, "values": {"unscreened_plasma_energy_of_free_electrons_eV": 8.17, "lowest_plasmon_eV": 17.48, "interband_onset_eV": null, "reflectance_percent": {"450 nm": 59, "550 nm": 84, "633 nm": 88, "650 nm": 88}, "permittivity_at_633_nm": {"ε1": -16, "ε2": 4.7}, "interband_ε2": {"0.5 eV": 14, "0.75 eV": 22, "1 eV": 29, "1.25 eV": 18, "1.5 eV": 8.5, "2 eV": 3.7, "3 eV": 2.6, "5 eV": 8.6}, "plasmonic_quality_−ε1/ε2_at_633_nm": 3.4, "colour_CIELAB": {"L*": 93, "a*": -5, "b*": 19, "C*": 20}, "sunlight_absorbed_by_an_opaque_piece_percent": 19, "daylight_through_a_10_nm_film_percent": 53, "absorption_of_a_small_sphere_in_water_um2_per_um3": {"400 to 700 nm": 45, "700 to 1350 nm": 1.6}, "mean_interband_ε2_from_800_to_2500_nm": 20}, "ground_state": {"method": "r²SCAN", "program": "dft", "energy_above_hull_meV_per_atom": 0, "magnetic_order": "none"}, "notes_on_the_results": {"notes": ["The mean ε₁ first rises through zero at 3.14 eV, but with an ε₂ of 2.9 that is too damped to count as a plasmon. With such a loss a zero counts only if its width is under a fifth of its energy, and this one's is 0.80 eV. The lowest zero that is sharp, or has little loss, is the plasmon at 17.48 eV.", "Up to 8 eV, the mean ε₂ of the transitions between bands has local peaks of 29 at 1.0 eV and 12 at 4.5 eV. It is already over 1 at 0.3 eV, the lowest energy that is looked at, so no onset is given. A clear window, in which it stays under 1 just above the plasmon, is looked for only where the plasmon lies under 5 eV.", "Between 0.5 and 5 eV, a small sphere of it in water absorbs with its most prominent peak at 2.72 eV, where its cross-section for each volume is 122 μm² per μm³ and ε is −3.6 + 2.4i. The sphere's plasmon needs ε₁ near −3.5 and a small ε₂."]}, "run_times": {"this_property": ["r²SCAN single point with independent-particle optics (3 atoms, 11×11×11 k-mesh, 21 empty bands): 14 s on 4 vCPUs (Intel Xeon)."]}}